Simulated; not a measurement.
{"formula": "Zn2SnO4", "space_group": "P4_122", "property": "point defect", "of": {"defect": "F on O's site", "site": ["O", "8d", 0.0102, 0.2554, 0.7561]}, "method": {"name": "HSE06 supercell at one k-point, with the atoms relaxed from where r²SCAN left them after a search in PBEsol, and corrected for its size, with r²SCAN's changes of energy in a larger supercell of 280 atoms", "program": "VASP 6.6.1, with our DFT code for the band gap and the permittivities, and pydefect 0.10.1 for the correction", "known_error": "Twenty donors' levels were 0.13 eV from measured ones on average, but the eight deeper than 0.1 eV were 0.3 off and the worst 1.2; those tests had no larger supercell and no relaxation in the hybrid."}, "notes": ["Only the nearest neighbours are listed, so longer bonds may be left out. An element's sites are numbered in the order in which the structure lists them.", "The remaining notes are on the crystal's structure and ground state.", "The gap of an oxide of Zn, Cd, In or tetravalent Sn in r²SCAN is often half the real one."], "caution": "Some of these results are doubtful; see the notes after them.", "values": {"host_band_gap_eV": 3.32, "stable_charges": [1, 0], "transition_levels": [{"charges": "+1/0", "above_valence_band_eV": 3.29, "below_conduction_band_eV": 0.03, "kind": "shallow donor"}]}, "structure": {"cell": {"a": 6.133, "c": 8.615}, "sites": [["Zn", "4a", 0, 0.2249, 0], ["Zn", "4c", 0.2538, 0.2538, 0.375], ["Sn", "4b", 0.5, 0.234, 0], ["O", "8d", 0.0102, 0.2554, 0.7561], ["O", "8d", 0.2574, 0.4776, 0.9901]], "relaxed_in": "r²SCAN", "starting_structure": "a calculated one from the Alexandria database"}, "ground_state": {"method": "r²SCAN", "program": "our DFT code", "energy_above_hull_meV_per_atom": 8, "magnetic_order": "none"}, "notes_on_the_results": {"notes": ["Charges from +1 to −1 were calculated, in a supercell of 112 atoms whose images lie 12.2 Å apart. There, at one mean-value k-point, away from Γ, VASP relaxed 25 defect structures with PBEsol, and then, with r²SCAN, the best at each charge that the defect held. A relaxation stops, often at its first step in the second functional, once it is predicted to gain under 4 meV more in the first or 8 meV in the second, and that gain is counted. One that runs out of steps may have up to 50 meV left. The size correction (after Kumagai and Oba) uses a static permittivity of 11.0. Each of two sites of O had its own search through the charges. The numbers here are for the site O1, on which the defect costs least in r²SCAN, to within 0.05 eV, at a charge of +1.", "VASP then relaxed the perfect cell and two of the defect's structures in HSE06, on the same lattice. The perfect cell's atoms moved by up to 0.02 Å, which gained 0.12 eV, and the defect's structures were given the same moves beforehand. The valence-band top is the perfect cell's highest level, moved by r²SCAN's step from its k-point to the true top. The gap of 3.32 eV is HSE06's by our DFT code on r²SCAN's structure, plus the 0.06 eV by which relaxing widened it at the cell's k-point. These values leave out spin–orbit coupling, which hardly changes the ground state's gap.", "With r²SCAN, VASP also relaxed the states that are stable or nearly so in a larger supercell, of 280 atoms whose images lie 16.2 Å apart, and corrected them likewise. That changed their energies by −0.01 eV at +1. HSE06 wasn't run in that cell, and its energies at those charges are given the same changes.", "As the Fermi level rises through the gap, the defect's charge goes from +1 to 0. (+1/0) is shallow: no deeper state of its electron was found, and a hydrogen-like model with a calculated band mass of 0.25 free-electron masses binds it by roughly 0.028 eV. No negative state was found to be stable in the gap.", "Counting from the valence-band top, the study from r²SCAN's energies, in HSE06's gap of 3.26 eV on r²SCAN's structure, has (+1/0) shallow, about 0.028 eV from the conduction-band bottom by a hydrogen-like model.", "At a charge of +1, it has 1 Sn at 2.14 Å and 3 Zn at 2.17 to 2.38 Å, where O had 3 Zn at 1.98 to 2.12 Å and 1 Sn at 2.03 Å.", "In HSE06 some of the charge is in a band at a charge of 0, so that state is left out.", "The defect's own relaxation in HSE06 gained 0.01 eV at +1.", "At a charge of −1 the extra electrons spread widely from each of the search's usual starting structures that settled in PBEsol, whose conduction band lies too low. So four distorted starting structures were relaxed again at a k-point where that band lies 0.86 eV higher. None gave a settled structure with those electrons localised in the gap. A DX centre isn't ruled out.", "The levels on the other site are only for information, and are from r²SCAN's energies in the first supercell, counted from HSE06's valence-band top. On O2 it costs 0.28 eV more in mid-gap, and has (+1/0) shallow, about 0.028 eV from the conduction-band bottom by a hydrogen-like model.", "These further numbers aren't settled. A state at a charge of 0 isn't counted, since some of the charge is in a band. If it is counted, then by HSE06's own states, at +1 and 0, (+1/0) lies 0.35 eV inside the conduction band. The energy of so spread an electron depends on the cell. At its one k-point, the perfect crystal's lowest empty level lies 0.65 eV above the conduction-band bottom, and the electron gains up to 0.10 eV by exchange with itself.", "A shallow level's depth isn't the hybrid's own, since the model takes its mass and permittivity from the study in r²SCAN. HSE06 often makes so wide a gap too narrow, by a few tenths of an eV or, in the widest, by over 2 eV, so levels may lie further from one edge or both than is given, and one just inside the true gap may be missed."]}, "run_times": {"this_property": ["Our DFT code, HSE06 single point with band energies (28 atoms, 32 k-points, bands at 2 k-points): 2.3 min on 16 vCPUs (AMD EPYC).", "Our DFT code, r²SCAN single point with band energies (28 atoms, 64 k-points, bands at 4 k-points): 20 s on 4 vCPUs (AMD EPYC).", "Our DFT code, r²SCAN DFPT Γ-point phonons, permittivity and Born charges with their ground state (28 atoms, 54 k-points, further k-points of its own for the field's response): 2.7 min on 16 vCPUs (AMD EPYC).", "pydefect, finite-size charge corrections, 29 runs: 2 to 3 s each on 4 vCPUs, summing to 73 s.", "Its runs, timed or not, include those on the perfect crystal, and the semilocal search for the defect's structures."]}}